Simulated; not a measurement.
{"formula": "LiAg3Pt2O6", "space_group": "C2/m", "property": "effective masses", "method": {"name": "r²SCAN without spin–orbit coupling or phonons, as the bare bands' conductivity masses, averaged over each edge's carriers at 300 K", "program": "The DFT code and BoltzTraP2 26.3.1"}, "notes": ["A carrier's mass is the harmonic mean over directions.", "The distance to the next band is the least at one k-point, among the states within 0.1 eV of the edge.", "Spin–orbit coupling on its heavy atoms can change the masses markedly.", "Coordinates of k are in the reciprocal axes of the conventional cell.", "The remaining notes are on the crystal's structure and ground state.", "r²SCAN puts Cu's and Ag's filled d levels too high, so such a compound's gap is typically 0.8 to 1.5 eV too narrow, and can close."], "caution": "Some of these results are doubtful; see the notes after them.", "structure": {"cell": {"a": 5.292, "b": 9.168, "c": 6.472, "beta": 105.98}, "sites": [["Li", "2a", 0, 0, 0], ["Ag", "2d", 0, 0.5, 0.5], ["Ag", "4h", 0, 0.1719, 0.5], ["Pt", "4g", 0, 0.3333, 0], ["O", "4i", 0.3971, 0, 0.1638], ["O", "8j", 0.1157, 0.1707, 0.8362]], "relaxed_in": "r²SCAN", "starting_structure": "a calculated one, made by putting other elements into a structure from the Materials Project or the Crystallography Open Database and relaxing it with the learned potential PET-OMat"}, "values": {"electron_mass_mₑ": 0.53, "electron_masses_by_direction_mₑ": {"along b": 0.42, "at 10° from [10−1]": 0.48, "at 2° from [101]": 0.83}, "electron_density_of_states_mass_mₑ": 0.85, "effective_density_of_conduction_states_at_300_K_per_cm3": 2e+19, "conduction_bottom_at": "near k = (0.34, 1, −0.39)", "distance_to_the_next_conduction_band_eV": 0.72, "hole_mass_mₑ": 2.6, "hole_masses_by_direction_mₑ": {"along c": 1.9, "normal to the bc plane": 2.9, "along b": 3.4}, "hole_density_of_states_mass_mₑ": 5.9, "effective_density_of_valence_states_at_300_K_per_cm3": 3.6e+20, "valence_top_at": "zone-boundary point k = (0, 0, 0.5)", "distance_to_the_next_valence_band_eV": 0.0}, "ground_state": {"method": "r²SCAN", "program": "dft", "energy_above_hull_meV_per_atom": 0, "magnetic_order": "none"}, "notes_on_the_results": {"notes": ["The gap of these bands, 1.18 eV, is well under HSE06's with spin–orbit coupling, 2.35, so their edges may be other states than the real ones, or have other shapes."], "on_the_method": {"known_error": "These bands' gap is far from HSE06's, which our tests don't cover, and a light band's mass can then be off by a factor of two or more."}}, "run_times": {"this_property": ["r²SCAN single point with band energies, 5 runs (12 atoms, 80 k-points): from 5 s (bands at 114 k-points) to 23 s (bands at 320 k-points) on 16 vCPUs, summing to 73 s.", "r²SCAN single point with band energies (12 atoms, 80 k-points, bands at 1 k-point): 10 s on 4 vCPUs (Intel Xeon).", "BoltzTraP2, band interpolation and Boltzmann transport (12 atoms, 3 bands, 613 irreducible k-points): 10 s on 4 vCPUs (AMD EPYC).", "Together these used 21 vCPU-minutes."]}}